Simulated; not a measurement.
{"fragment": "SiH2", "formula": "SiH2", "face": "Ir(111)", "about": "Part of a network of reactions for the thermal atomic layer deposition of Ir on itself. The slab was cut from the crystal at rev-vdW-DF2's lattice (a = 3.859 Å), and is 11.1 Å thick, with its lowest 67% of atoms held. In rev-vdW-DF2's tests of this slab with Cl, CO and an adatom, a finer k-mesh than the energies' moved an energy of adsorption by up to 0.02 eV (1.0%), a wider cell (where the site was the same) by 0.05 eV (2.3%), and more held layers by 0.06 eV (2.9%), where the percentages are of those energies' mean size.", "method": "Plane-wave PAW DFT. rev-vdW-DF2 made the structures and vibrations, from starts that learned potentials proposed, and r²SCAN+rVV10, optB88-vdW and RPBE are single points on those structures. optB88-vdW is close kin to rev-vdW-DF2, so their agreement shows little, and RPBE has no dispersion, so it binds large fragments too weakly. A star marks what is adsorbed. Each fragment is alone in its cell on a clean face, where a film that grows is crowded and rough. Energies are electronic, with no zero-point energy unless they say so. The slab is Ir96, with its lowest 64 atoms held, in a cell of 1.03 nm² by 27.5 Å, with a dipole correction. Its k-mesh is 2×2 shifted for structures and 3×3 shifted for energies, which are extrapolated from a Gaussian smearing of 0.2 eV. Each energy had a search for lower electronic states. rev-vdW-DF2's also tested for a magnet, and the other methods have spin only where it found one. Free molecules and solids were relaxed in rev-vdW-DF2 too, in cells and meshes of their own, and each method has one cutoff for them and the slab. Atoms count as bonded within 1.22 times the sum of their covalent radii plus 0.1 Å, and hollows of different stacking aren't told apart. Wavenumbers are with the slab held still, so by the reduced mass the stretch of a bond to one of its atoms is too low, by up to about half where that atom is much the lighter.", "search": "The learned potential PET-MAD relaxed 32 starts, which were made by docking it at random sites. It then tried 16 changes to the lowest. Another learned potential relaxed 48 more starts. DFT relaxed 1 of the proposed structures.", "known_errors": ["Against 9 binding energies of H, O and small molecules on Ru, Rh and Ir, derived from measurements, the mean absolute error was 0.33 eV (29% of the mean size) in rev-vdW-DF2, 0.49 (43%) in r²SCAN+rVV10, 0.33 (29%) in optB88-vdW and 0.29 (25%) in RPBE. In rev-vdW-DF2, all of them were too strong. RPBE's error is mostly that of NH₃ and two alkanes, which it binds too weakly or not at all. In rev-vdW-DF2, 7 differences between them of over 0.2 eV (0.61 on average) were 25% off, and 100% had the right sign. So rev-vdW-DF2 missed our pass mark (0.2 eV and 25%, with differences under 50% off and 85% right in sign). Trends between faces are barely tested. No measured case had a halogen, a precursor or a large ligand, or was on Mo or a compound.", "A random 75 early fragments were searched again, about three times as hard and from another seed. In rev-vdW-DF2 that found a state over 0.1 eV lower (3% of a mean formation energy) in 6 of them, by at most 0.8 eV. The larger ones among them had had about 50 to 65 starts on PET-MAD, where later ones have 112."], "first_starts_that_became_something_else_on_PET-MAD": {"2 H* + Si*": 16, "SiH* + H*": 12}, "formation_energy_eV": {"reaction": "SiH4(g) → SiH2* + H2(g)", "rev-vdW-DF2": -1.7, "r²SCAN+rVV10": -1.9, "optB88-vdW": -1.61, "RPBE": -1.22, "range": "0.68 eV, 42% of their mean size (0.29 eV without RPBE)", "signs": "agree"}, "in_rev-vdW-DF2": {"bonded": "Si to 2 Ir", "bonds_to_the_slab_Å": {"Si1–Ir(s)": [2.38, 2.38]}, "own_bonds_Å": {"Si1–H2": 1.5, "Si1–H3": 1.5}, "bader_charge_e": 0.83, "bader_charges_e": {"Si1": 2.08, "H2": -0.62, "H3": -0.63}, "work_function_eV": {"clean": 5.75, "with_it": 5.59}, "d_band_centre_of_the_bonded_atoms_when_clean_eV": -2.13, "largest_move_of_a_slab_atom_Å": 0.09, "wavenumbers_cm-1": "41 211 355 393 416 575 915 2073 2090", "structure_Å": "Si1 0.00 0.00 2.00; H2 1.01 0.57 2.95; H3 -1.09 -0.62 2.84; Ir(s) 0.78 -1.17 0.08; Ir(s) -0.63 1.26 0.09"}, "run_times": ["a search for a fragment's poses with the learned potential PET-MAD (99 atoms): 157 s on 16 vCPUs (AMD EPYC).", "relaxations with a learned potential, and not DFT (99 atoms): 5 s on one shared H100.", "rev-vdW-DF2 relaxation of a slab, 2 runs (96 to 99 atoms): 58 to 91 s each on 16 vCPUs (AMD EPYC).", "rev-vdW-DF2 single point on a slab, with a search for lower electronic states, 3 runs (96 to 99 atoms): 30 to 457 s each on 16 vCPUs (AMD EPYC).", "r²SCAN+rVV10 single point on a slab, with a search for lower electronic states, 2 runs (96 to 99 atoms): 206 to 298 s each on 16 vCPUs (AMD EPYC).", "optB88-vdW single point on a slab, with a search for lower electronic states, 2 runs (96 to 99 atoms): 52 to 81 s each on 16 vCPUs (AMD EPYC).", "RPBE single point on a slab, with a search for lower electronic states, 2 runs (96 to 99 atoms): 39 to 50 s each on 16 vCPUs (AMD EPYC).", "rev-vdW-DF2 force constants of an adsorbate by finite differences in the DFT code (99 atoms): 307 s on 16 vCPUs (AMD EPYC)."]}